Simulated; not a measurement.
{"formula": "BaYMnTe4", "space_group": "P2_1/m", "property": "effective masses", "method": {"name": "r²SCAN+rVV10 without spin–orbit coupling or phonons, as the bare bands' conductivity masses, averaged over each edge's carriers at 300 K", "program": "The DFT code and BoltzTraP2 26.3.1", "known_error": "We have no test on magnets, whose masses depend strongly on the functional."}, "notes": ["A carrier's mass is the harmonic mean over directions.", "The distance to the next band is the least at one k-point, among the states within 0.1 eV of the edge.", "The masses are averaged over magnetic domains.", "Spin–orbit coupling on its heavy atoms can change the masses markedly.", "The moments are held in their order, which a real crystal may have lost at 300 K. Another order, even of nearly the same energy, can halve or double a heavy mass.", "The remaining notes are on the crystal's structure and ground state.", "The ground state leaves out spin–orbit coupling, which may narrow or close its gap.", "Without a U, the gap in r²SCAN+rVV10 of a compound with moments on an open d shell can be several times too narrow.", "r²SCAN+rVV10 can choose the wrong magnetic order, or give one to a crystal that really has none."], "caution": "Some of these results are doubtful; see the notes after them.", "structure": {"cell": {"a": 7.649, "b": 6.552, "c": 9.522, "beta": 107.76}, "sites": [["Ba", "2e", 0.242, 0.25, 0.0576], ["Y", "2e", 0.2659, 0.25, 0.5637], ["Mn", "2e", 0.7415, 0.25, 0.6786], ["Te", "2e", 0.5589, 0.25, 0.3978], ["Te", "2e", 0.5676, 0.25, 0.8762], ["Te", "4f", 0.0222, 0.5092, 0.7192]], "relaxed_in": "r²SCAN+rVV10", "starting_structure": "a calculated one from the Alexandria database"}, "values": {"electron_mass_mₑ": 0.17, "electron_masses_by_direction_mₑ": {"along b": 0.057, "at 15° from c": 6.5, "at 15° from the normal to the bc plane": 9.6}, "electron_density_of_states_mass_mₑ": 1.9, "effective_density_of_conduction_states_at_300_K_per_cm3": 6.6e+19, "distance_to_the_next_conduction_band_of_its_spin_eV": 0.02, "hole_mass_mₑ": 0.15, "hole_masses_by_direction_mₑ": {"along b": 0.05, "at 11° from the normal to the bc plane": 5.1, "at 11° from c": 12}, "hole_density_of_states_mass_mₑ": 2.0, "effective_density_of_valence_states_at_300_K_per_cm3": 7.1e+19, "distance_to_the_next_valence_band_of_its_spin_eV": 0.01}, "ground_state": {"method": "r²SCAN+rVV10", "program": "dft", "energy_above_hull_meV_per_atom": 75, "magnetic_order": "antiferromagnetic"}, "notes_on_the_results": {"notes": ["The real crystal may be a metal, without these band edges.", "The magnetic cell is twice as large as the crystal's primitive cell. That folds the bands, so the next band can be the same one, brought from another wavevector.", "A check of the slopes at some points suggests that the interpolation makes the electrons about 9% too heavy.", "A check of the slopes at some points suggests that the interpolation makes the holes about 11% too heavy.", "The remaining notes are on the crystal's structure and ground state.", "In its magnetic order, a distortion strains the crystal by up to 1.0% and shifts atoms by up to 0.10 Å, which is averaged out in the structure that is given."]}, "run_times": {"this_property": ["r²SCAN+rVV10 single point with band energies, 6 runs (28 atoms, 45 k-points, spin-polarised): from 71 s (bands at 38 k-points) to 4.6 min (bands at 320 k-points) on 16 vCPUs (AMD EPYC), summing to 18 min.", "BoltzTraP2, band interpolation and Boltzmann transport (28 atoms, 8 bands, 603 irreducible k-points): 33 s on 4 vCPUs (AMD EPYC).", "Together these used 4.9 vCPU-hours."]}}